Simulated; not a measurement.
{"material": "amorphous SiO₂/largely crystalline HfO₂ with an oxide layer of 50% Ga and 50% In, at 10.9×10¹⁴ cations/cm²", "family": "thinner and thicker dipole layers between amorphous silica and largely crystalline hafnia", "design": {"dopant": "In", "codopant": "Ga", "share": 50, "cations": 12}, "added_cations_1e14_per_cm2": {"Ga": 5.44, "In": 5.44}, "method": "Learned potentials made this structure. NEP89 quenched the two films, and PET-MAD relaxed them, and then, with every mass set to 25 u, melted the middle of the stack at 5000 K, held it at 3200 K for 4.5 ps, cooled it to 1400 K in 9 ps and then to 100 K, and relaxed it. r²SCAN at 500 eV (PAW, Γ point, dipole correction) then relaxed it for up to 12 steps, towards 0.12 eV/Å. Atoms tagged 0 stayed where the potentials put them, and those tagged 2 moved as one body. The undoped stacks' and crystalline oxides' values were calculated beforehand in the DFT code, with the same PAW files. A threshold shift is the vacuum step of a blank, which is the same stack with a layer of HfO₂, less this stack's. The blank's layer has as many cations as this one. What HSE06 adds to the blank is taken from a blank with eight. No cell was tested for whether bonds still join the silica to the hafnia.", "check_against_measurements": "At this dose the method failed its check. With La, Al and Y, mean shifts from the blank were 0.37 V off, where predicting no shift gives 0.29, though the three came out in the measured order. From the stack with no layer, which wasn't the check's zero, they were 0.20 V off. The measured values were interpolated or scaled from other doses, and the other elements and quantities are unchecked at this one. No measured shift was compared for Ga. No measured shift was compared for In.", "limits": "There is no silicon channel, gate metal or fixed charge, and the layer was put at the interface by hand. The potentials have no explicit long-range electrostatics. PET-MAD's energies favour large dipoles more than r²SCAN's do, so it probably exaggerates differences between layers. The slab's free faces can set its gap. The melt's height is fixed by an assumed volume for each oxide, which the added thickness mostly repeats.", "note": "This is one small glass. Its step scatters from glass to glass by 0.6 to 1.2 V, depending on the layer, so only the mean of many is a prediction. A state's shares are as the DFT code divides it among the atoms, and another division would give other shares.", "zero_of_the_shifts": "The blank only adds HfO₂ to HfO₂, which should shift nothing, yet its vacuum step lies 0.41 ± 0.05 V from that of the stack with no layer, for an unknown cause. So the zero of these shifts is unsure by about that much, and those from the blank were mostly more negative than the measured ones. This layer's mean shift is negative from the blank and positive from the stack with no layer, so the calculation doesn't show which way it moves a threshold.", "threshold_shift_of_all_cells_V": {"mean": -0.045, "standard_error": 0.074, "cells": 126, "mean_from_the_stack_with_no_layer": 0.359}, "r2SCAN": {"vacuum_step_hafnia_less_silica_eV": -0.602, "slab_gap_eV": 2.275, "highest_filled_state_shares": {"O": 0.94, "Si": 0.0, "Hf": 0.06, "Ga": 0.0, "In": 0.0}, "lowest_empty_state_shares": {"O": 0.59, "Si": 0.01, "Hf": 0.06, "Ga": 0.12, "In": 0.22}, "threshold_shift_V": -0.835, "largest_force_left_eV_per_angstrom": 0.07, "dopants": {"Ga": {"effective_coordination_number": 3.83, "oxygen_bond_angstrom": 1.855, "share_of_its_oxygens_on_Si": 0.23, "share_of_its_oxygens_on_Hf": 0.68}, "In": {"effective_coordination_number": 4.96, "oxygen_bond_angstrom": 2.129, "share_of_its_oxygens_on_Si": 0.0, "share_of_its_oxygens_on_Hf": 0.85}}, "Si_O_Si_bridges": 44, "oxygens_on_one_Si": 8, "O_O_bonds": 0}, "structure_from_the_learned_potentials": {"cell_angstrom": [10.5, 10.5, 30.0], "elements": "O O O O Si O Si O O O O O Si O O Si Si Si O Si Si O O O Si O Si O O Si O O O Si O O O O O Si Si O O Si O O O O O Si Si O O O O O O Si Si O Si O O O Si Si O O Si O O Si O Hf Hf O O O O O O O O O O O O Hf O O Hf Hf O O O Hf Hf O O Hf O Hf Hf O Hf Hf Hf Hf O O Hf O Hf O O O O O O O O O O Hf O O O O Hf Hf Hf Hf O O O O Hf O Hf O O Hf O O Ga In Ga O In O O O O O O O In O O In O Ga O O O In Ga Ga Ga In O O O O", "tags": "010011110010000101000110111100010010000011101100100010111111000110101101212112222211122112221222111211121121112222121111211121222112122222212111111111111111111111111111111111", "positions_angstrom": [[7.958, 3.794, 7.682], [6.013, 8.386, 10.028], [5.118, 6.359, 5.382], [9.864, 5.05, 6.132], [2.95, 9.619, 9.627], [0.834, 2.791, 9.821], [3.468, 4.422, 11.027], [7.186, 9.294, 12.005], [9.252, 0.925, 7.834], [0.346, 1.408, 5.701], [3.677, 0.768, 13.547], [6.62, 9.999, 7.696], [1.799, 3.466, 8.645], [5.679, 4.941, 7.471], [5.818, 0.955, 5.523], [0.046, 7.41, 12.123], [1.825, 1.175, 6.378], [5.449, 6.561, 13.526], [1.164, 7.209, 6.589], [4.845, 2.131, 6.074], [5.746, 4.946, 5.839], [6.599, 3.374, 9.714], [7.373, 3.824, 12.207], [1.703, 10.051, 6.384], [1.008, 1.31, 10.48], [6.413, 6.818, 12.259], [6.98, 7.884, 11.196], [4.818, 3.645, 11.443], [5.318, 7.782, 7.712], [0.31, 5.913, 7.163], [3.46, 8.271, 6.037], [2.587, 4.166, 12.364], [8.858, 8.914, 8.863], [5.643, 9.071, 8.645], [3.184, 8.67, 10.922], [2.117, 8.838, 8.463], [7.311, 4.863, 5.374], [4.976, 3.59, 5.322], [1.847, 2.175, 7.666], [2.095, 8.552, 6.864], [9.368, 7.491, 9.449], [9.781, 8.668, 12.818], [7.901, 0.504, 10.11], [9.296, 1.217, 6.204], [9.817, 6.09, 12.673], [3.096, 3.89, 9.524], [4.357, 10.012, 8.963], [9.771, 6.56, 8.189], [8.148, 7.055, 10.435], [6.4, 3.652, 8.155], [5.002, 7.804, 6.112], [8.697, 2.614, 5.628], [0.101, 7.571, 10.5], [8.28, 0.032, 5.655], [10.412, 0.22, 10.02], [6.343, 1.484, 11.774], [3.482, 6.058, 10.895], [9.088, 0.005, 9.137], [7.526, 0.365, 11.675], [1.614, 7.383, 12.518], [6.719, 10.214, 6.059], [3.318, 1.574, 5.8], [5.481, 2.404, 7.584], [0.998, 1.423, 12.088], [9.284, 9.892, 13.755], [8.514, 4.124, 6.186], [2.387, 0.558, 10.074], [6.064, 8.851, 5.434], [6.31, 3.072, 11.265], [5.212, 4.934, 13.817], [1.253, 4.799, 7.896], [3.068, 7.336, 11.819], [6.18, 2.57, 22.854], [6.068, 0.761, 19.309], [7.644, 2.568, 24.247], [7.369, 1.261, 20.557], [2.256, 4.291, 20.375], [0.926, 6.07, 22.857], [0.927, 9.575, 22.854], [0.929, 2.573, 22.864], [8.902, 9.583, 22.656], [3.691, 7.824, 24.613], [2.289, 0.864, 20.877], [1.491, 6.388, 18.718], [10.082, 0.92, 21.067], [6.497, 4.316, 24.676], [3.654, 9.584, 22.658], [3.021, 4.361, 14.284], [2.325, 7.787, 20.893], [3.689, 4.322, 24.624], [5.067, 7.818, 23.147], [7.649, 6.067, 24.246], [2.218, 2.229, 18.785], [1.252, 7.823, 24.666], [8.905, 2.571, 22.665], [5.061, 0.82, 23.146], [1.578, 6.268, 16.578], [9.451, 5.331, 18.532], [4.763, 0.873, 20.948], [10.311, 0.823, 23.149], [7.47, 7.791, 17.241], [5.791, 7.935, 19.046], [3.282, 9.625, 20.608], [6.502, 7.818, 24.672], [3.257, 6.022, 20.599], [7.864, 9.748, 16.964], [7.649, 9.572, 24.243], [3.428, 2.492, 20.506], [4.866, 8.012, 20.879], [2.118, 0.467, 16.224], [2.399, 6.07, 24.243], [6.176, 9.57, 22.857], [2.398, 2.572, 24.251], [8.937, 4.322, 24.62], [6.958, 6.442, 19.632], [1.245, 0.82, 24.675], [10.138, 4.277, 20.98], [7.553, 4.048, 20.32], [6.283, 4.897, 17.189], [1.907, 8.319, 16.363], [8.936, 0.82, 24.621], [8.367, 4.792, 14.98], [9.993, 7.618, 20.808], [5.931, 4.626, 19.416], [6.494, 0.82, 24.672], [0.23, 10.318, 14.51], [3.687, 0.823, 24.62], [1.248, 4.324, 24.678], [10.314, 7.823, 23.144], [8.862, 2.484, 20.623], [0.602, 4.231, 19.067], [10.313, 4.32, 23.152], [8.298, 9.634, 14.996], [8.904, 6.073, 22.66], [8.941, 7.824, 24.613], [3.656, 6.068, 22.66], [2.398, 9.575, 24.241], [3.654, 2.575, 22.665], [5.061, 4.317, 23.151], [4.381, 9.852, 18.88], [6.178, 6.066, 22.861], [1.782, 1.054, 13.803], [4.732, 4.312, 21.016], [9.806, 10.0, 17.418], [4.963, 1.298, 14.665], [8.769, 5.944, 20.518], [9.987, 5.588, 14.376], [4.466, 6.029, 19.052], [0.67, 0.75, 19.366], [10.036, 2.504, 18.896], [4.136, 2.886, 15.696], [8.715, 0.591, 12.786], [6.034, 7.044, 14.934], [1.345, 5.381, 14.645], [7.173, 1.22, 17.567], [1.614, 9.446, 19.066], [3.664, 9.527, 16.849], [3.475, 5.679, 15.906], [1.344, 4.284, 17.168], [6.038, 2.757, 16.772], [5.223, 0.141, 16.051], [6.997, 4.02, 13.941], [7.013, 9.524, 18.938], [4.749, 7.816, 17.299], [1.77, 2.78, 14.69], [8.34, 5.972, 16.89], [5.146, 6.302, 16.364], [0.874, 7.862, 19.704], [0.694, 9.709, 16.294], [2.371, 2.504, 16.779], [5.11, 2.705, 18.842], [10.13, 6.632, 15.955], [4.022, 7.248, 13.149], [6.507, 2.402, 14.732]]}, "structure_after_r2SCAN": {"cell_angstrom": [10.5, 10.5, 30.0], "elements": "O O O O Si O Si O O O O O Si O O Si Si Si O Si Si O O O Si O Si O O Si O O O Si O O O O O Si Si O O Si O O O O O Si Si O O O O O O Si Si O Si O O O Si Si O O Si O O Si O Hf Hf O O O O O O O O O O O O Hf O O Hf Hf O O O Hf Hf O O Hf O Hf Hf O Hf Hf Hf Hf O O Hf O Hf O O O O O O O O O O Hf O O O O Hf Hf Hf Hf O O O O Hf O Hf O O Hf O O Ga In Ga O In O O O O O O O In O O In O Ga O O O In Ga Ga Ga In O O O O", "tags": "010011110010000101000110111100010010000011101100100010111111000110101101212112222211122112221222111211121121112222121111211121222112122222212111111111111111111111111111111111", "positions_angstrom": [[7.958, 3.794, 7.682], [5.987, 8.394, 10.034], [5.118, 6.359, 5.382], [9.864, 5.05, 6.132], [2.937, 9.656, 9.612], [0.813, 2.804, 9.804], [3.445, 4.498, 11.022], [7.212, 9.341, 11.957], [9.252, 0.925, 7.834], [0.346, 1.408, 5.701], [3.601, 0.969, 13.666], [6.62, 9.999, 7.696], [1.799, 3.466, 8.645], [5.679, 4.941, 7.471], [5.818, 0.955, 5.523], [0.0, 7.524, 12.138], [1.825, 1.175, 6.378], [5.397, 6.695, 13.528], [1.164, 7.209, 6.589], [4.845, 2.131, 6.074], [5.746, 4.946, 5.839], [6.571, 3.415, 9.717], [7.336, 3.886, 12.196], [1.703, 10.051, 6.384], [0.989, 1.333, 10.486], [6.396, 6.894, 12.283], [6.975, 7.915, 11.188], [4.79, 3.722, 11.458], [5.318, 7.782, 7.712], [0.31, 5.913, 7.163], [3.46, 8.271, 6.037], [2.555, 4.299, 12.364], [8.858, 8.914, 8.863], [5.643, 9.071, 8.645], [3.146, 8.745, 10.928], [2.117, 8.838, 8.463], [7.311, 4.863, 5.374], [4.976, 3.59, 5.322], [1.847, 2.175, 7.666], [2.095, 8.552, 6.864], [9.35, 7.491, 9.448], [9.81, 8.821, 12.842], [7.859, 0.536, 10.058], [9.296, 1.217, 6.204], [9.707, 6.243, 12.677], [3.08, 3.907, 9.54], [4.357, 10.012, 8.963], [9.771, 6.56, 8.189], [8.111, 7.053, 10.408], [6.4, 3.652, 8.155], [5.002, 7.804, 6.112], [8.697, 2.614, 5.628], [0.056, 7.641, 10.51], [8.28, 0.032, 5.655], [10.377, 0.243, 10.055], [6.3, 1.531, 11.739], [3.449, 6.131, 10.843], [9.077, 0.011, 9.14], [7.495, 0.425, 11.628], [1.572, 7.429, 12.494], [6.719, 10.214, 6.059], [3.318, 1.574, 5.8], [5.481, 2.404, 7.584], [1.025, 1.467, 12.087], [9.235, 10.051, 13.739], [8.514, 4.124, 6.186], [2.358, 0.598, 10.014], [6.064, 8.851, 5.434], [6.272, 3.125, 11.267], [5.168, 5.083, 13.843], [1.253, 4.799, 7.896], [3.015, 7.393, 11.783], [5.879, 2.972, 22.83], [5.798, 1.154, 19.262], [7.343, 2.969, 24.223], [7.077, 1.666, 20.521], [1.968, 4.657, 20.338], [0.625, 6.472, 22.834], [0.626, 9.976, 22.83], [0.628, 2.975, 22.84], [8.601, 9.985, 22.632], [3.39, 8.226, 24.589], [1.983, 1.236, 20.878], [1.247, 6.751, 18.685], [9.788, 1.324, 21.04], [6.196, 4.717, 24.652], [3.353, 9.986, 22.634], [2.906, 4.59, 14.289], [2.044, 8.166, 20.852], [3.388, 4.724, 24.6], [4.766, 8.22, 23.124], [7.348, 6.469, 24.222], [1.97, 2.529, 18.77], [0.951, 8.224, 24.642], [8.604, 2.973, 22.641], [4.76, 1.222, 23.122], [1.438, 6.574, 16.548], [9.191, 5.734, 18.503], [4.472, 1.266, 20.9], [10.01, 1.225, 23.125], [7.283, 8.175, 17.192], [5.525, 8.321, 19.052], [2.984, 10.012, 20.582], [6.201, 8.22, 24.648], [2.961, 6.389, 20.573], [7.556, 10.117, 16.85], [7.348, 9.974, 24.219], [3.125, 2.852, 20.505], [4.586, 8.438, 20.856], [1.971, 0.769, 16.208], [2.098, 6.472, 24.219], [5.875, 9.971, 22.834], [2.096, 2.973, 24.228], [8.636, 4.724, 24.596], [6.678, 6.84, 19.635], [0.944, 1.222, 24.651], [9.859, 4.677, 20.95], [7.279, 4.46, 20.314], [6.112, 5.296, 17.201], [1.72, 8.634, 16.36], [8.635, 1.221, 24.597], [8.224, 5.027, 14.969], [9.72, 8.008, 20.772], [5.648, 5.005, 19.418], [6.193, 1.222, 24.648], [0.125, 10.552, 14.524], [3.386, 1.225, 24.596], [0.947, 4.726, 24.654], [10.013, 8.225, 23.12], [8.576, 2.878, 20.604], [0.316, 4.621, 19.037], [10.012, 4.721, 23.128], [8.185, 9.824, 14.929], [8.603, 6.475, 22.636], [8.64, 8.226, 24.59], [3.355, 6.47, 22.636], [2.097, 9.977, 24.218], [3.353, 2.977, 22.642], [4.76, 4.718, 23.127], [4.089, 10.236, 18.835], [5.877, 6.468, 22.837], [1.709, 1.264, 13.877], [4.436, 4.7, 20.998], [9.537, 10.419, 17.353], [4.931, 1.49, 14.738], [8.492, 6.344, 20.498], [9.867, 5.776, 14.394], [4.198, 6.414, 19.046], [0.356, 1.121, 19.329], [9.756, 2.907, 18.867], [4.016, 3.103, 15.72], [8.679, 0.71, 12.717], [5.931, 7.272, 14.916], [1.228, 5.614, 14.636], [6.924, 1.632, 17.552], [1.314, 9.822, 19.027], [3.504, 9.849, 16.805], [3.342, 5.946, 15.886], [1.173, 4.613, 17.18], [5.904, 3.219, 16.757], [5.259, 0.196, 15.987], [6.934, 4.186, 13.906], [6.722, 9.917, 18.847], [4.544, 8.134, 17.273], [1.642, 3.034, 14.687], [8.145, 6.371, 16.831], [4.98, 6.642, 16.349], [0.596, 8.231, 19.659], [0.497, 10.028, 16.36], [2.21, 2.828, 16.794], [4.866, 3.112, 18.791], [9.988, 6.887, 15.917], [3.96, 7.321, 13.112], [6.422, 2.621, 14.766]]}, "run_times": ["melt and quench of 2 cells with the learned potential PET-MAD, 64 runs (174 atoms): 2,272 to 5,808 s each on 4 vCPUs (AMD EPYC, Intel Xeon).", "r²SCAN relaxation, 127 runs (174 atoms): 98 to 1,355 s each on 16 vCPUs (AMD EPYC, Intel Xeon).", "HSE06 single point, 4 runs (174 atoms): 565 to 763 s each on 16 vCPUs (AMD EPYC)."]}